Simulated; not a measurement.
{"material": "amorphous Si₈₂Zr₁₈ oxynitride with 67% N", "nominal_atomic_percent": {"N": 40.18, "O": 19.79, "Si": 32.82, "Zr": 7.21}, "how_its_cells_were_made": "The learned potential PET-MAD-S 1.6 cooled 6 melts of about 100 atoms (starting temperature 3600 to 4100 K) at 80 to 90 K/ps, with its pressure corrected to DFT's, to 45% of their starting temperature, and then to 300 K in a few ps. VASP, in r²SCAN+rVV10 without spin, then relaxed each glass's atoms and volume at 0 K. Springs kept the hot anions from pairing. So fast a quench leaves more disorder than a real glass has, and the composition may really crystallise or unmix.", "cell": "Number 4 of 6. One cell's values scatter about the glass's.", "atoms_in_the_cell": {"N": 40, "O": 20, "Si": 32, "Zr": 8}, "structure": {"method": "A learned potential's quench, last relaxed in r²SCAN+rVV10 by our DFT code.", "cubic_cell_side_angstrom": 10.75, "positions_angstrom": {"N": [[9.3, 2.69, 2.05], [7.55, 1.19, 6.53], [4.57, 5.88, 8.04], [2.45, 7.53, 2.12], [8.28, 7.88, 9.74], [8.28, 9.86, 7.99], [5.75, 3.3, 7.51], [6.15, 7.4, 6.26], [2.83, 2.57, 6.73], [0.09, 8.61, 8.35], [7.62, 4.56, 2.99], [9.69, 8.19, 3.6], [2.68, 7.77, 9.06], [8.39, 10.54, 2.07], [8.03, 3.88, 5.84], [0.04, 0.1, 2.61], [2.08, 1.37, 4.32], [8.28, 2.88, 8.55], [8.94, 7.38, 7.01], [6.7, 10.63, 10.25], [0.11, 5.8, 2.43], [7.72, 6.03, 0.97], [2.74, 0.39, 1.73], [2.25, 9.61, 4.09], [9.79, 1.02, 10.73], [0.56, 6.84, 10.7], [5.61, 0.14, 2.43], [5.11, 5.81, 2.19], [6.91, 5.74, 8.77], [10.52, 0.84, 8.3], [2.7, 5.19, 1.3], [1.82, 5.72, 7.44], [10.06, 4.82, 7.49], [0.35, 3.28, 5.8], [4.68, 1.56, 0.07], [5.63, 8.32, 8.97], [7.05, 2.21, 3.8], [4.51, 2.77, 2.13], [9.79, 5.87, 5.02], [3.86, 10.01, 10.14]], "O": [[5.12, 4.12, 10.14], [4.41, 7.42, 0.28], [5.45, 4.32, 4.63], [7.06, 7.09, 3.53], [1.3, 9.5, 10.64], [0.16, 3.22, 9.43], [1.86, 10.26, 7.11], [3.49, 7.85, 6.66], [7.76, 9.74, 5.13], [3.97, 7.43, 4.27], [4.73, 0.93, 8.14], [4.83, 1.42, 5.61], [1.84, 1.26, 10.12], [6.67, 8.68, 0.95], [1.25, 7.18, 4.61], [2.41, 4.13, 4.4], [9.17, 5.04, 10.06], [4.86, 9.65, 5.33], [6.89, 2.88, 0.91], [10.08, 10.23, 6.14]], "Si": [[10.6, 6.73, 3.79], [5.95, 6.96, 7.91], [3.78, 6.52, 1.44], [0.31, 10.22, 7.5], [4.5, 2.2, 7.04], [5.02, 0.42, 9.68], [4.32, 1.1, 1.74], [9.63, 1.07, 1.66], [5.56, 4.63, 8.65], [1.38, 6.32, 1.32], [8.47, 10.52, 6.43], [6.75, 6.01, 2.37], [4.08, 8.37, 9.78], [6.96, 3.83, 4.47], [9.71, 4.32, 5.84], [9.48, 4.0, 8.84], [2.5, 7.98, 3.73], [9.08, 8.4, 8.32], [1.13, 8.09, 9.77], [6.78, 10.26, 1.39], [4.72, 8.02, 5.59], [7.64, 2.89, 2.37], [6.87, 8.84, 10.05], [1.73, 0.19, 3.13], [5.27, 3.04, 0.59], [1.87, 2.82, 5.14], [7.41, 2.8, 7.07], [0.3, 1.51, 9.72], [2.42, 10.64, 0.11], [7.92, 6.22, 10.07], [9.63, 9.63, 2.85], [3.11, 6.71, 7.8]], "Zr": [[8.0, 7.56, 5.18], [9.37, 4.82, 1.49], [3.93, 4.38, 3.16], [8.44, 0.85, 9.1], [3.04, 0.01, 5.64], [1.32, 3.8, 7.64], [0.13, 6.75, 6.72], [6.29, 0.46, 4.56]]}}, "density": {"method": "The volume that VASP's r²SCAN+rVV10 gave after the learned potential's quench.", "known_error": "It was 4% from the measured density (root mean square) in 45 oxide glasses and dense films.", "g_per_cm3": 3.35}, "thermal_conductivity": {"method": "Calculated by the harmonic theory of Allen and Feldman, in r²SCAN+rVV10 without spin, by our plane-wave PAW DFT code. That relaxed the cell's atoms again at its volume, to 0.003 eV/Å, and found its force constants by perturbation theory, at 500 eV and Γ. They were interpolated to 4×4×4 wavevectors, with the long-ranged forces of the Born charges. A mode's diffusivity sums its couplings to the others by the heat flux, and we gave that sum's delta function a Gaussian's standard deviation of 1.6 meV, which is four spacings of the lower half of the modes. The modes have Bose–Einstein statistics, and the structure is frozen at every temperature. Anharmonicity, the long free paths of sound waves, any electrons' heat and a film's interfaces are left out.", "known_error": "It usually reads low, and it failed its check on films. For about 55 bulk oxide glasses at room temperature, it gave a median 0.8 of the measured value, and 0.65 to 1.1 for eight in ten. About a quarter of those were measured as diffusivities, which we multiplied by our own heat capacities. For 19 oxide and nitride films the median was 0.8 too, but that range was 0.5 to 1.6, and it predicted the changes between one laboratory's films no better than assuming none. In–Zn and In–Ga–Zn oxides read 0.45 to 0.75, and no oxide of Hf or Zr could be checked. Other temperatures are nearly unchecked, and the cold values can be much lower still, as Si₃N₄'s was at 100 K.", "at_300_k_w_per_m_k": 0.944, "along_x_y_and_z_at_300_k_w_per_m_k": [1.0, 0.933, 0.895], "by_temperature_w_per_m_k": {"100 K": 0.389, "150 K": 0.585, "200 K": 0.738, "250 K": 0.854, "300 K": 0.944, "400 K": 1.07, "500 K": 1.14, "600 K": 1.19}}, "dielectric_response": {"method": "Perturbation theory in r²SCAN+rVV10 by our DFT code, on a shifted 2×2×2 mesh, with the ions' part from the harmonic modes at Γ. One soft mode can dominate that part in a cell.", "known_error": "These weren't themselves checked against measurements. In 356 oxide cells both constants were a median 2% above those of a method in VASP, whose static constant erred by about 25% against measured oxides. That one was 1.6 to 1.8 times too high for five of nine films with much La or Zr, and only 0.4 to 0.6 of the four highest measured constants, those of Nb₂O₅, SrTa₂O₆, LaLuO₃ and a bismuth borate.", "electronic_dielectric_constant": 4.0, "static_dielectric_constant": 9.59, "mean_born_charges_e": {"N": -2.49, "O": -2.11, "Si": 3.32, "Zr": 4.47}}, "run_times": ["r²SCAN+rVV10 relaxation, perturbation theory with a field and Allen–Feldman sums in our DFT code (100 atoms): 454 s on 16 vCPUs (AMD EPYC)."]}